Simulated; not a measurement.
{"material": "amorphous Zr₅₉Hf₂₃La₁₂Ti₆ oxide", "family": "amorphous high-κ oxides", "design": {"base": "Zr", "second": "La", "second_percent": 12, "third": "Hf", "third_percent": 23, "fourth": "Ti", "fourth_percent": 6, "nitrogen": 0}, "nominal_atomic_percent": {"Hf": 7.82, "La": 4.08, "O": 65.99, "Ti": 2.04, "Zr": 20.07}, "method": "One cell of this glass, which learned potentials quenched from the melt and DFT then relaxed. One cell's values scatter about the glass's. Springs kept the hot anions from pairing. So fast a quench leaves more disorder than a real glass has, and the composition may really crystallise or unmix. VASP then calculated the cells in r²SCAN+rVV10 at one k-point, without spin. A cell counts as relaxed if no force is over 0.15 eV/Å. A learned potential proposes how the ions follow a strain or a field, and directions in which it slides are pinned. That can leave one cell's modulus a fifth too high. The moduli are Voigt's averages, an upper bound. Neighbours are counted within 1.32 times the cation's usual distance to its three nearest anions, and their means are over the cations. The mean bond length averages each kind of bond's median. The formation energy is from the elements' crystals and molecules, whose runs had their own cutoff and k-meshes, with no correction. The electrons' responses are plain r²SCAN's. The spectrum is of independent electrons on a finer mesh, with the empty bands raised by HSE06's shift. Tauc's line is fitted where α is 30,000 to 200,000 per cm, and no gap is given where it ends well below the cells' lowest transitions. The index is at 633 nm, from ε∞ in a finite field, with that spectrum's dispersion.", "check_against_measurements": {"summary": "Against measurements on dense films and bulk glasses of oxides and oxynitrides, this method's mean error, and its root-mean-square error in a change, were: density 1% low and 5% (45 cases); Young's modulus 18% low and 21% (29 cases); index 1% high and 3% (34 cases); dielectric constant κ 3% low and 37% (76 cases); Tauc gap 13% low and 23% (31 cases, and 1 with no value). Over amorphous materials of all sorts, they were 1% high and 2% for 50 bond lengths, and 1% high and 13% for 53 coordination numbers. No formation energy or thermal conductivity was compared.", "properties": {"density": {"bar": "met", "least_change_taken_as_resolved": "12%"}, "Young's modulus": {"bar": "missed, with an error in a change of 21% (23% among films), against a bar of 11% and 64% for predicting no change", "least_change_taken_as_resolved": "26%"}, "refractive index": {"bar": "missed, with an error in a change of 4.1% among films, against a bar of 3.5% and 19% for predicting no change", "least_change_taken_as_resolved": "7%"}, "dielectric constant κ": {"bar": "missed, with an error in a change of 37% (45% among films), against a bar of 15% and 90% for predicting no change", "least_change_taken_as_resolved": "57%"}, "Tauc gap": {"bar": "missed, with an error in a change of 23%, against a bar of 9% and 39% for predicting no change", "least_change_taken_as_resolved": "26%"}, "mean bond length": {"bar": "missed, with an error in a change of 2.7% among films, against a bar of 2% and 22% for predicting no change", "least_change_taken_as_resolved": "4%"}, "mean coordination number": {"bar": "missed, with an error in a change of 13% (15% among films), against a bar of 10% and 69% for predicting no change", "least_change_taken_as_resolved": "17%"}}}, "known_limit": "In the comparison with measurements, five of nine films with much La or Zr had a calculated κ of 1.6 to 1.8 times the measured one, though two of LaLuO₃ had a third too little. So a rise in κ that comes from adding either may not be real.", "atoms_in_the_cell": {"Hf": 8, "La": 4, "O": 66, "Ti": 2, "Zr": 20}, "density_g_per_cm3": 6.469, "mean_coordination": 6.588, "mean_bond_length_angstrom": 2.178, "formation_energy_ev_per_atom": -3.685, "static_dielectric_constant": 24.202, "refractive_index": 2.166, "tauc_gap_ev": 4.768, "electronic_dielectric_constant": 4.536, "hse06_gap_between_levels_at_gamma_ev": 4.658, "failures": ["It gave no elastic constants. They came out unstable, which this method's noise can cause."], "structure_from_the_learned_potential": {"cubic_cell_side_angstrom": 10.855, "positions_angstrom": {"Hf": [[3.648, 1.002, 10.71], [3.887, 9.272, 1.947], [5.499, 3.898, 10.574], [7.518, 5.016, 5.005], [9.64, 7.617, 3.513], [0.985, 9.547, 1.149], [2.067, 3.331, 1.016], [2.854, 6.972, 10.481]], "La": [[1.329, 1.316, 7.62], [8.467, 7.328, 7.265], [6.532, 9.532, 4.506], [5.493, 1.588, 7.213]], "O": [[10.66, 9.117, 4.385], [7.864, 1.666, 7.727], [10.713, 3.414, 0.844], [4.466, 5.639, 9.644], [2.75, 10.092, 0.375], [9.231, 6.067, 0.595], [5.163, 10.318, 0.584], [1.406, 3.75, 7.497], [10.183, 10.623, 7.671], [3.874, 2.527, 4.231], [6.122, 6.784, 5.903], [10.182, 8.477, 1.715], [2.241, 10.107, 3.005], [5.971, 5.519, 3.662], [4.258, 10.827, 5.945], [0.132, 0.397, 1.886], [3.148, 1.751, 1.692], [9.784, 5.247, 8.06], [1.887, 9.69, 7.66], [5.376, 3.757, 8.405], [5.61, 1.875, 10.72], [7.697, 0.072, 2.935], [7.967, 9.394, 6.427], [4.229, 4.165, 1.416], [7.67, 3.983, 9.911], [3.489, 0.566, 8.656], [3.437, 3.174, 10.123], [9.427, 8.068, 9.21], [6.515, 7.377, 8.582], [7.631, 9.832, 10.813], [3.863, 5.404, 6.676], [3.89, 8.399, 9.161], [6.491, 2.266, 2.493], [8.473, 1.873, 0.57], [10.176, 2.362, 8.958], [9.054, 3.625, 5.487], [3.623, 8.339, 6.282], [10.737, 10.322, 10.374], [8.919, 6.546, 5.072], [3.457, 5.152, 4.011], [2.106, 5.44, 0.77], [4.872, 7.891, 3.309], [10.791, 6.046, 3.08], [0.297, 7.708, 6.978], [2.234, 7.383, 4.405], [6.954, 0.73, 5.486], [7.713, 7.808, 2.812], [6.619, 4.851, 1.214], [1.564, 1.72, 10.48], [5.649, 10.038, 8.295], [9.812, 2.17, 3.293], [6.448, 3.288, 4.895], [4.84, 10.561, 3.232], [1.192, 8.112, 10.262], [3.407, 2.682, 6.85], [1.518, 3.94, 2.931], [1.604, 10.825, 5.365], [2.033, 5.922, 8.795], [0.89, 5.056, 5.358], [4.625, 7.677, 0.717], [7.381, 4.947, 7.109], [9.453, 0.711, 5.242], [1.064, 2.305, 4.898], [2.283, 7.831, 1.692], [6.988, 7.373, 0.213], [8.56, 4.456, 3.083]], "Ti": [[8.62, 0.198, 6.768], [3.906, 9.654, 7.778]], "Zr": [[2.492, 3.695, 5.296], [10.401, 1.523, 10.843], [8.722, 4.267, 0.966], [0.109, 0.531, 3.92], [3.374, 0.569, 4.249], [5.649, 5.797, 7.778], [1.908, 6.039, 2.79], [0.648, 5.639, 7.328], [6.162, 6.75, 1.954], [8.65, 3.487, 8.248], [5.174, 3.656, 3.095], [3.223, 4.194, 8.417], [6.971, 0.641, 1.091], [5.849, 8.783, 10.001], [8.852, 8.058, 0.246], [0.268, 9.092, 8.774], [4.248, 6.784, 5.017], [10.436, 3.981, 3.984], [7.863, 1.902, 4.096], [1.539, 8.792, 5.687]]}}, "structure_relaxed_by_dft": {"cubic_cell_side_angstrom": 10.838, "positions_angstrom": {"Hf": [[3.653, 1.005, 10.692], [3.878, 9.259, 1.943], [5.511, 3.899, 10.542], [7.486, 5.012, 5.001], [9.614, 7.617, 3.513], [0.984, 9.532, 1.141], [2.074, 3.336, 1.026], [2.847, 6.958, 10.463]], "La": [[1.321, 1.323, 7.6], [8.452, 7.304, 7.255], [6.491, 9.513, 4.528], [5.483, 1.564, 7.234]], "O": [[10.646, 9.113, 4.377], [7.86, 1.657, 7.715], [10.702, 3.411, 0.861], [4.464, 5.631, 9.622], [2.75, 10.087, 0.378], [9.22, 6.038, 0.595], [5.154, 10.309, 0.585], [1.4, 3.751, 7.471], [10.168, 10.618, 7.652], [3.869, 2.524, 4.262], [6.115, 6.78, 5.889], [10.172, 8.456, 1.714], [2.224, 10.094, 2.99], [5.943, 5.507, 3.663], [4.261, 10.783, 5.927], [0.119, 0.401, 1.874], [3.2, 1.776, 1.713], [9.774, 5.246, 8.054], [1.889, 9.672, 7.636], [5.362, 3.761, 8.376], [5.619, 1.874, 10.677], [7.697, 0.063, 2.939], [7.992, 9.357, 6.366], [4.242, 4.197, 1.4], [7.656, 3.971, 9.883], [3.485, 0.56, 8.647], [3.446, 3.167, 10.115], [9.405, 8.069, 9.2], [6.501, 7.375, 8.564], [7.622, 9.809, 10.804], [3.839, 5.387, 6.649], [3.879, 8.375, 9.137], [6.47, 2.248, 2.485], [8.465, 1.887, 0.577], [10.177, 2.366, 8.939], [9.043, 3.616, 5.523], [3.621, 8.305, 6.277], [10.755, 10.331, 10.34], [8.902, 6.524, 5.058], [3.446, 5.137, 3.988], [2.101, 5.427, 0.768], [4.866, 7.884, 3.298], [10.746, 6.037, 3.075], [0.292, 7.702, 6.963], [2.237, 7.372, 4.387], [6.938, 0.725, 5.493], [7.695, 7.784, 2.804], [6.624, 4.831, 1.214], [1.582, 1.731, 10.499], [5.642, 10.025, 8.281], [9.793, 2.172, 3.288], [6.439, 3.277, 4.875], [4.826, 10.552, 3.216], [1.19, 8.102, 10.247], [3.393, 2.662, 6.86], [1.513, 3.936, 2.941], [1.608, 10.81, 5.35], [2.039, 5.913, 8.79], [0.892, 5.077, 5.344], [4.609, 7.67, 0.705], [7.363, 4.951, 7.101], [9.438, 0.722, 5.236], [1.056, 2.303, 4.897], [2.277, 7.821, 1.685], [6.965, 7.348, 0.206], [8.527, 4.426, 3.107]], "Ti": [[8.603, 0.19, 6.748], [3.892, 9.626, 7.756]], "Zr": [[2.481, 3.704, 5.299], [10.395, 1.527, 10.834], [8.698, 4.228, 0.974], [0.108, 0.533, 3.911], [3.366, 0.573, 4.241], [5.626, 5.803, 7.76], [1.88, 6.037, 2.786], [0.653, 5.644, 7.323], [6.143, 6.723, 1.946], [8.65, 3.483, 8.208], [5.142, 3.63, 3.089], [3.221, 4.18, 8.406], [6.961, 0.637, 1.088], [5.839, 8.769, 9.987], [8.837, 8.014, 0.253], [0.264, 9.083, 8.756], [4.238, 6.758, 4.993], [10.411, 3.982, 3.998], [7.851, 1.896, 4.086], [1.533, 8.778, 5.667]]}}, "run_times": ["melt and quench on the learned potential PET-MAD-S 1.6 (with VASP's single points, to correct its pressure), 6 runs (97 to 100 atoms): 7,503 to 8,374 s each on 4 vCPUs (AMD EPYC).", "r²SCAN+rVV10 relaxation in VASP, 6 runs (97 to 100 atoms): 539 to 2,228 s each on 16 vCPUs (AMD EPYC).", "r²SCAN response to a field in VASP, 4 runs (100 atoms): 1,664 to 3,514 s each on 16 vCPUs (AMD EPYC, Intel Xeon).", "r²SCAN+rVV10 force constants in VASP, 4 runs (100 atoms): 851 to 1,089 s each on 16 vCPUs (AMD EPYC).", "r²SCAN+rVV10 elastic constants in VASP, with no result: 1,502 s on 16 vCPUs (AMD EPYC).", "HSE06 levels in VASP, 4 runs (100 atoms): 277 to 486 s each on 16 vCPUs (AMD EPYC, Intel Xeon).", "r²SCAN optical spectrum in VASP, 4 runs (100 atoms): 854 to 1,367 s each on 16 vCPUs (AMD EPYC).", "r²SCAN+rVV10 elastic constants in VASP, 5 runs (97 to 100 atoms): 1,263 to 2,265 s each on 16 vCPUs (AMD EPYC)."]}